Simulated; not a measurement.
{"material": "amorphous Zr₄₈Si₂₆Hf₁₇La₉ oxide", "nominal_atomic_percent": {"Hf": 5.75, "La": 3.05, "O": 66.16, "Si": 8.8, "Zr": 16.24}, "how_its_cells_were_made": "The learned potential PET-MAD-S 1.6 cooled 6 melts of about 100 atoms (starting temperature 3900 to 4300 K) at 86 to 95 K/ps, with its pressure corrected to DFT's, to 45% of their starting temperature, and then to 300 K in a few ps. VASP, in r²SCAN+rVV10 without spin, then relaxed each glass's atoms and volume at 0 K. Springs kept the hot anions from pairing. So fast a quench leaves more disorder than a real glass has, and the composition may really crystallise or unmix.", "cell": "Number 4 of 6. One cell's values scatter about the glass's.", "atoms_in_the_cell": {"Hf": 6, "La": 2, "O": 67, "Si": 9, "Zr": 17}, "structure": {"method": "A learned potential's quench, last relaxed in r²SCAN+rVV10 by our DFT code.", "cubic_cell_side_angstrom": 10.895, "positions_angstrom": {"Hf": [[1.9, 6.16, 5.46], [6.86, 0.81, 0.52], [7.34, 9.97, 5.64], [5.8, 2.74, 3.6], [3.29, 4.78, 2.8], [9.58, 9.74, 0.15]], "La": [[7.2, 5.43, 8.51], [3.24, 4.6, 9.15]], "O": [[6.46, 9.9, 3.83], [4.92, 6.64, 9.36], [0.81, 8.87, 3.85], [7.76, 10.03, 1.2], [5.54, 3.78, 9.53], [5.42, 7.47, 4.64], [9.86, 1.65, 7.29], [6.65, 2.04, 1.99], [2.37, 7.04, 9.44], [8.14, 7.58, 4.62], [4.27, 0.07, 2.66], [7.04, 6.32, 2.5], [2.05, 4.38, 4.47], [9.36, 4.03, 8.09], [10.89, 5.87, 4.3], [5.04, 1.44, 4.85], [2.94, 8.93, 2.34], [9.79, 1.78, 2.31], [0.29, 5.49, 6.92], [0.52, 7.65, 6.24], [7.24, 3.51, 4.71], [5.63, 8.41, 2.06], [7.54, 0.84, 6.51], [0.63, 5.19, 9.32], [8.21, 9.41, 9.37], [0.96, 7.35, 1.57], [10.07, 5.64, 0.62], [10.84, 10.22, 1.54], [9.01, 9.68, 7.01], [9.22, 7.21, 7.96], [2.78, 2.01, 5.68], [5.21, 9.83, 5.97], [6.91, 8.33, 7.23], [5.09, 0.24, 0.05], [0.92, 1.75, 3.9], [1.54, 3.77, 1.94], [3.2, 5.98, 6.94], [1.16, 3.17, 7.74], [4.13, 8.49, 10.84], [2.76, 3.01, 10.59], [2.19, 1.17, 1.55], [9.25, 7.99, 1.48], [10.63, 10.72, 9.24], [10.31, 3.19, 5.33], [3.97, 8.77, 8.11], [3.03, 8.07, 5.45], [2.97, 10.5, 4.86], [0.22, 2.4, 0.12], [1.2, 9.01, 8.06], [9.18, 4.45, 2.98], [7.01, 1.41, 9.34], [4.08, 5.61, 1.15], [10.6, 7.98, 10.26], [2.24, 10.49, 10.08], [3.93, 2.86, 2.74], [8.37, 5.25, 6.0], [6.89, 3.25, 7.52], [7.16, 6.11, 10.78], [2.48, 6.66, 3.45], [8.84, 10.09, 4.02], [8.99, 0.87, 10.76], [8.55, 3.28, 0.4], [0.17, 10.86, 5.45], [5.89, 5.86, 6.58], [4.71, 1.76, 8.01], [1.93, 0.32, 7.45], [5.11, 4.75, 3.79]], "Si": [[0.06, 4.3, 8.08], [5.98, 2.51, 8.65], [1.71, 2.56, 0.79], [1.73, 7.99, 2.82], [1.3, 10.46, 8.81], [9.65, 2.13, 0.73], [8.32, 8.56, 7.99], [10.49, 7.16, 0.79], [3.77, 7.85, 9.4]], "Zr": [[8.32, 5.06, 1.32], [0.08, 3.86, 3.53], [4.51, 9.25, 3.87], [7.56, 8.54, 2.75], [10.49, 0.04, 3.36], [1.48, 9.44, 5.93], [8.48, 3.07, 6.28], [8.77, 0.51, 8.35], [9.68, 6.68, 5.6], [0.83, 1.85, 6.14], [0.55, 7.1, 8.48], [2.96, 1.34, 3.61], [5.46, 6.9, 0.71], [4.74, 7.54, 6.62], [6.68, 5.78, 4.69], [4.11, 0.67, 6.48], [3.47, 10.38, 0.8]]}}, "density": {"method": "The volume that VASP's r²SCAN+rVV10 gave after the learned potential's quench.", "known_error": "It was 4% from the measured density (root mean square) in 45 oxide glasses and dense films.", "g_per_cm3": 5.42}, "thermal_conductivity": {"method": "Calculated by the harmonic theory of Allen and Feldman, in r²SCAN+rVV10 without spin, by our plane-wave PAW DFT code. That relaxed the cell's atoms again at its volume, to 0.003 eV/Å, and found its force constants by perturbation theory, at 500 eV and Γ. They were interpolated to 4×4×4 wavevectors, with the long-ranged forces of the Born charges. A mode's diffusivity sums its couplings to the others by the heat flux, and we gave that sum's delta function a Gaussian's standard deviation of 1.2 meV, which is four spacings of the lower half of the modes. The modes have Bose–Einstein statistics, and the structure is frozen at every temperature. Anharmonicity, the long free paths of sound waves, any electrons' heat and a film's interfaces are left out.", "known_error": "It usually reads low, and it failed its check on films. For about 55 bulk oxide glasses at room temperature, it gave a median 0.8 of the measured value, and 0.65 to 1.1 for eight in ten. About a quarter of those were measured as diffusivities, which we multiplied by our own heat capacities. For 19 oxide and nitride films the median was 0.8 too, but that range was 0.5 to 1.6, and it predicted the changes between one laboratory's films no better than assuming none. In–Zn and In–Ga–Zn oxides read 0.45 to 0.75, and no oxide of Hf or Zr could be checked. Other temperatures are nearly unchecked, and the cold values can be much lower still, as Si₃N₄'s was at 100 K.", "at_300_k_w_per_m_k": 0.766, "along_x_y_and_z_at_300_k_w_per_m_k": [0.823, 0.75, 0.725], "by_temperature_w_per_m_k": {"100 K": 0.378, "150 K": 0.527, "200 K": 0.634, "250 K": 0.711, "300 K": 0.766, "400 K": 0.837, "500 K": 0.878, "600 K": 0.903}}, "dielectric_response": {"method": "Perturbation theory in r²SCAN+rVV10 by our DFT code, on a shifted 2×2×2 mesh, with the ions' part from the harmonic modes at Γ. One soft mode can dominate that part in a cell.", "known_error": "These weren't themselves checked against measurements. In 356 oxide cells both constants were a median 2% above those of a method in VASP, whose static constant erred by about 25% against measured oxides. That one was 1.6 to 1.8 times too high for five of nine films with much La or Zr, and only 0.4 to 0.6 of the four highest measured constants, those of Nb₂O₅, SrTa₂O₆, LaLuO₃ and a bismuth borate.", "electronic_dielectric_constant": 3.91, "static_dielectric_constant": 16.2, "mean_born_charges_e": {"Hf": 4.72, "La": 4.31, "O": -2.28, "Si": 3.51, "Zr": 4.94}}, "run_times": ["r²SCAN+rVV10 relaxation, perturbation theory with a field and Allen–Feldman sums in our DFT code (101 atoms): 584 s on 16 vCPUs (AMD EPYC)."]}